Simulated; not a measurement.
{"formula": "Pd4Pt3In", "space_group": "C2/m", "property": "orbital make-up of the electronic states", "method": {"name": "r²SCAN, with Löwdin's projections of the states", "program": "our DFT code", "known_error": "In our tests on 61 crystals, our DFT code and VASP agreed within 0.05 eV on a centre and 1 point on a share nine times in ten, but another choice of orbitals often changes a share by 10 to 60% of itself, and typically moves a centre by 0.1 eV, or by 0.3 for an early metal's d and 0.7 for a metal's p."}, "notes": ["Our DFT code projects the states on free atoms' orbitals, made orthogonal by Löwdin's method, and our own script averages over energy, so counts and shares are approximate.", "A shell's centre is the mean energy of the middle 80% of its filled states, over all its element's atoms, and its marks are the means around their 10% and 90% points. Its count includes its share of the bonds, so a formally empty shell has one too.", "Energies are from the Fermi level, and states are counted down to −12 eV, or −17 for In 5s and In 5p. A shell may have gaps between its marks, so its centre is a mean and needn't be a level. Weight in a distant band can pull a mark far out, and the centre too.", "Densities of states are of both spins, and are converged to about 5%, except beside narrow peaks and in dips. Those at the Fermi level are averaged over about 0.1 eV, so beside a steep edge they take in its tail.", "The rest of the states lies in shells that aren't named, such as most elements' outer s, or in no orbital, as between the atoms. Most metals' empty p shells aren't projected on, so their neighbours' counts and shares take in part of that weight.", "These states are calculated without spin–orbit coupling, which would split In 5p and Pt 5d."], "structure": {"cell": {"a": 8.751, "b": 3.994, "c": 8.023, "beta": 117.48}, "sites": [["Pd", "4i", 0.2489, 0, 0.8756], ["Pd", "4i", 0.2494, 0, 0.3718], ["Pt", "2a", 0, 0, 0], ["Pt", "4i", 0.4993, 0, 0.7543], ["In", "2c", 0, 0, 0.5]], "relaxed_in": "r²SCAN", "starting_structure": "a calculated one from the Alexandria database"}, "values": {"filled_shells": {"Pd 4d": {"electrons_per_atom": 9.3, "centre_eV": -2.68, "lower_mark_eV": -4.9, "upper_mark_eV": -0.6}, "Pt 5d": {"electrons_per_atom": 9.0, "centre_eV": -2.85, "lower_mark_eV": -5.1, "upper_mark_eV": -0.5}, "In 5s": {"electrons_per_atom": 1.1, "centre_eV": -6.57, "lower_mark_eV": -8.3, "upper_mark_eV": -2.2}, "In 5p": {"electrons_per_atom": 2.0, "centre_eV": -3.91, "lower_mark_eV": -6.4, "upper_mark_eV": -1.2}}, "states_at_the_fermi_level_per_eV_per_atom": 1.1, "mean_states_per_eV_per_atom_in_ranges_from_the_fermi_level": {"−1.5 to 0 eV": 1.48, "−0.3 to 0 eV": 1.71, "0 to 0.3 eV": 0.75, "0 to 1.5 eV": 0.4}, "shares_at_the_fermi_level_percent": {"Pt 5d": 49, "Pd 4d": 43, "In 5p": 3, "the rest": 5}, "states_at_the_fermi_level_per_eV_per_atom_of_its_element": {"Pd 4d": 0.93, "Pt 5d": 1.44, "In 5s": 0.036, "In 5p": 0.23}}, "ground_state": {"method": "r²SCAN", "program": "our DFT code", "energy_above_hull_meV_per_atom": 30, "magnetic_order": "none"}, "notes_on_the_results": {"notes": ["Within 1.5 eV of the Fermi level the density of states, per eV and atom and averaged over about 0.1 eV, is highest (1.92) at −0.25 eV. Within 1.5 eV of the Fermi level it is lowest (0.26) at +1.40 eV."]}, "run_times": {"this_property": ["Our DFT code, r²SCAN single point with density of states (8 atoms, 10×10×10 k-mesh, 19×19×19 k-mesh for the density of states): 70 s on 16 vCPUs (AMD EPYC)."]}}